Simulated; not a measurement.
{"formula": "Mg2ZnO3", "space_group": "Cmc2_1", "property": "point defect", "of": {"defect": "Al on Mg's site"}, "method": {"name": "r²SCAN supercell at one k-point, searched from several starting structures in PBEsol, corrected for its size, and set against HSE06's band edges", "program": "VASP 6.6.1, with our DFT code for the band edges and the permittivity, and pydefect 0.10.1 for the correction"}, "notes": ["Charges from +1 to −1 were calculated, in a supercell of 72 atoms whose images lie 9.8 Å apart. There, at one mean-value k-point, away from Γ, VASP relaxed ten defect structures with PBEsol, and then, with r²SCAN, the best at each charge that the defect held. A relaxation stops, often at its first step in the second functional, once it is predicted to gain under 4 meV more in the first or 8 meV in the second, and that gain is counted. One that runs out of steps may have up to 50 meV left. The size correction (after Kumagai and Oba) uses a static permittivity of 6.1 to 7.3 by axis.", "The remaining notes are on the crystal's structure and ground state.", "The gap in r²SCAN is typically 20 to 30% too narrow, by our tests."], "caution": "Some of these results are doubtful; see the notes after them.", "values": {"host_band_gap_eV": 4.3, "stable_charges": [1, 0], "transition_levels": [{"charges": "+1/0", "above_valence_band_eV": 4.19, "below_conduction_band_eV": 0.11, "kind": "shallow donor"}], "formation_energy_with_fermi_level_at_valence_band_top_eV": {"+1": -3.12, "0": 1.06}, "formation_energy_with_fermi_level_in_mid_gap_eV": -0.97, "growth_for_these_energies": {"favours_the_defect": "most", "chemical_potentials_from_elements_at_0_K_eV": {"Al": -3.59, "Mg": -2.67}, "in_equilibrium_with": ["the phases into which the crystal would decompose, in its place", "elemental Zn", "solid MgO from the Materials Project", "solid ZnO from the Materials Project", "solid ZnAl₂O₄ from the Materials Project"]}}, "structure": {"cell": {"a": 9.781, "b": 5.645, "c": 5.131}, "sites": [["Mg", "8b", 0.1663, 0.168, 0], ["Zn", "4a", 0, 0.3324, 0.4979], ["O", "4a", 0, 0.3329, 0.8865], ["O", "8b", 0.1677, 0.1648, 0.3856]], "relaxed_in": "r²SCAN", "starting_structure": "a calculated one from the Alexandria database"}, "ground_state": {"method": "r²SCAN", "program": "our DFT code", "energy_above_hull_meV_per_atom": 72, "magnetic_order": "none"}, "notes_on_the_results": {"notes": ["Aligned by the mean electrostatic potential, HSE06's valence-band top lies 0.87 eV below r²SCAN's, and its conduction-band bottom 0.26 eV above r²SCAN's, whose gap is 3.17 eV with the supercell's settings. Unless it is said below, a deep level stays put while those edges move, so its depth changes by that edge's shift.", "The level (+1/0) is shallow: no deeper state of its electron was found by a search that began in PBEsol, and a hydrogen-like model with a calculated band mass of 0.34 free-electron masses binds it by roughly 0.11 eV.", "At a charge of +1, it has 4 O at 1.80 Å, where Mg had 4 O at 1.97 Å.", "These energies put the crystal 72 meV per atom above its competing phases of other formulas, so it is taken as level with them, which narrows the chemical potentials' range or fixes them.", "At a charge of −1 the extra electrons spread widely from each of the search's usual starting structures that settled in PBEsol, whose conduction band lies too low. So four distorted starting structures were relaxed again at a k-point where that band lies 0.94 eV higher. None gave a settled structure with those electrons localised in the gap. A DX centre isn't ruled out.", "O₂ is taken as no richer than at 1000 K and 1 bar, and all else is at 0 K. With the Fermi level less than 3.12 eV above the valence-band top its energy is below zero, so it would form until it had pushed the Fermi level back. No growth is in equilibrium with so unstable a crystal. Its own atoms' chemical potentials are on average 0.07 eV higher than those that are used, and one element's may be many times that, which would shift the formation energies, but not the levels.", "Only the nearest neighbours are listed, so longer bonds may be left out. HSE06 often makes so wide a gap too narrow, by a few tenths of an eV or, in the widest, by over 2 eV, so levels may lie further from one edge or both than is given, and one just inside the true gap may be missed. The edges' error also passes into the formation energies of charged states, and of those with a shallow or localised carrier.", "The remaining notes are on the crystal's structure and ground state.", "Another structure of this formula, one from the Materials Project in space group P-3m1, lies 38 meV per atom below the crystal."], "on_the_method": {"known_error": "Twenty donors' levels were 0.15 eV from measured ones on average, but the seven deeper than 0.1 eV were 0.4 off and the worst 1.4; formation energies were 0.5 eV off for Schottky and Frenkel pairs, nearly all in halides, and a like calculation of neutral oxygen vacancies was 0.8 eV off."}}, "run_times": {"this_property": ["Our DFT code, r²SCAN single point (12 atoms, 72 k-points): 8 s on 4 vCPUs (AMD EPYC).", "Our DFT code, HSE06 single point (12 atoms, 36 k-points): 18 s on 16 vCPUs (AMD EPYC).", "Our DFT code, r²SCAN single point with band energies (12 atoms, 150 k-points, bands at 4 k-points): 12 s on 4 vCPUs (AMD EPYC).", "Our DFT code, r²SCAN DFPT Γ-point phonons, permittivity and Born charges with their ground state (12 atoms, 72 k-points, further k-points of its own for the field's response): 24 s on 16 vCPUs (AMD EPYC).", "pydefect, finite-size charge corrections, 9 runs: 2 s each on 4 vCPUs (AMD EPYC), summing to 18 s.", "Its runs, timed or not, include those on the perfect crystal, and any on an element, but not those behind its hull of competing phases."]}}